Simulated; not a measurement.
{"formula": "Y2Ti4Si3N3", "space_group": "C2/c", "property": "electric field gradients and quadrupole couplings", "method": {"name": "r²SCAN", "program": "dft", "known_error": "In our tests on 74 crystals, 83 quadrupole couplings of various elements lay typically 10% from the measured ones, and within 25% four times in five, though small ones can be far off."}, "notes": ["The gradients are for atoms at rest. Vzz is the tensor's principal value of largest size. A coupling is the size of eQVzz/h, for the isotope's tabulated quadrupole moment Q (Stone, IAEA, INDC(NDS)-0833, 2021). A site's number counts its element's sites in the structure's order."], "caution": "Some of these results are doubtful; see the notes after them.", "structure": {"cell": {"a": 9.357, "b": 5.399, "c": 13.549, "beta": 103.62}, "sites": [["Y", "8f", 0.0413, 0.0808, 0.8847], ["Ti", "8f", 0.1115, 0.4098, 0.0819], ["Ti", "8f", 0.2254, 0.4206, 0.4181], ["Si", "4e", 0, 0.4298, 0.25], ["Si", "8f", 0.2443, 0.1593, 0.2509], ["N", "4c", 0.25, 0.25, 0], ["N", "8f", 0.0865, 0.2596, 0.5]], "relaxed_in": "r²SCAN", "starting_structure": "a calculated one from the Open Quantum Materials Database"}, "values": {"sites": {"Y": {"Vzz_1e21_V_per_m2": 1.3, "asymmetry": 0.7}, "Ti1": {"Vzz_1e21_V_per_m2": -1.27, "asymmetry": 0.71, "isotope": "49Ti", "quadrupole_coupling_size_MHz": 7.56, "highest_NQR_line_MHz": 1.53}, "Ti2": {"Vzz_1e21_V_per_m2": -1.27, "asymmetry": 0.83, "isotope": "49Ti", "quadrupole_coupling_size_MHz": 7.6, "highest_NQR_line_MHz": 1.51}, "Si1": {"Vzz_1e21_V_per_m2": -6.12, "asymmetry": 0.15}, "Si2": {"Vzz_1e21_V_per_m2": -6.25, "asymmetry": 0.09}, "N1": {"Vzz_1e21_V_per_m2": -0.41, "asymmetry": 0.3, "Vzz_axis": "at 42° to its shortest bond (to Ti)", "isotope": "14N", "quadrupole_coupling_size_MHz": 0.203, "highest_NQR_line_MHz": 0.168}, "N2": {"Vzz_1e21_V_per_m2": 0.25, "asymmetry": 0.67, "Vzz_axis": "at 53° to its shortest bond (to Ti)", "isotope": "14N", "quadrupole_coupling_size_MHz": 0.124, "highest_NQR_line_MHz": 0.114}}}, "ground_state": {"method": "r²SCAN", "program": "dft", "energy_above_hull_meV_per_atom": 99, "magnetic_order": "none"}, "notes_on_the_results": {"notes": ["By Löwdin's projections, N1's p orbital along the axis of Vzz holds 1.41 electrons, and the two across it 1.40 each on average; N2's p orbital along the axis of Vzz holds 1.39 electrons, and the two across it 1.40 each on average. These counts move charge from anions to cations, so they compare only between sites with like neighbours, and to about 0.03 electron. In our tests an imbalance of under 0.2 electron followed the gradient poorly.", "At Y, Ti1, Ti2, Si1 and Si2, a coarser mesh of k-points may change the gradient by up to a quarter, or by 0.04 × 10²¹ V/m² where it is small.", "Where the asymmetry is near 1, Vzz's sign and axis say little."]}, "run_times": {"this_property": ["r²SCAN single point with electric field gradients, 2 runs (24 atoms): 29 s (288 k-points) and 71 s (576 k-points) on 16 vCPUs (Intel Xeon).", "r²SCAN single point (24 atoms, 288 k-points): 42 s on 16 vCPUs (Intel Xeon).", "Together these used 38 vCPU-minutes."]}}